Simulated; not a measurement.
{"formula": "PbO2", "space_group": "P4_2/mnm", "property": "lattice thermal conductivity", "of": {"temperature_K": 600}, "method": {"name": "the phonons' Boltzmann equation with three-phonon, four-phonon and isotope scattering but none by electrons, and wave-like tunnelling between branches, on forces from r²SCAN", "program": "The DFT code, phono3py 4.13 and FourPhonon 1.3, with our own scripts for the force constants"}, "notes": ["The conductivity is a mean over directions, for the perfect lattice as it is at 0 K, whether or not that survives to this temperature.", "The force constants were fitted to the forces in 108 randomly displaced supercells, without the long-range forces of Born charges, which need a gap.", "In r²SCAN the crystal has no gap, or one of under 0.1 eV. Heat that electrons carry, which is most of a good metal's, is left out, and so is their scattering of phonons. In our test, InAs, InSb and black phosphorus, whose calculated gaps are under 0.1 eV, came within 13% of their measured conductivities. Cu, TiC and θ-TaN came within 15% of the lattice's part in published calculations that have that scattering, but W was 4 times as high. Al was about 2 to 3.5 times as high as published even without it.", "The strongest bonds set the cubic forces' share, which says little of a loosely held atom.", "The carriers' medians are weighted by the heat that each mode carries, and that of the free path needn't be the product of the other two. These medians follow whichever modes still carry the heat, so more scattering can raise them.", "Branches are counted from the lowest at each wavevector.", "The phonons' mesh has 2,057 wavevectors, and a listed mode's share of the heat is that of all its equivalent wavevectors together. The modes nearest Γ also stand for the longer waves that the mesh misses, so their shares, and those of the lowest frequencies, depend on the mesh. The four-phonon rates are sampled at random, so the lifetime and share of a mode that is scattered mostly that way can be far off.", "Tunnelling between branches is in the conductivity, and is left out of the shares of the heat and of the medians. Tunnelling isn't calculated again for any figure in grains, with one isotope or without four-phonon scattering.", "The grains' walls are taken to scatter every phonon.", "The heat capacity and the diffusivity too are the vibrations' alone.", "The supercells' electrons are smeared by 0.2 eV, which weakens any anomaly that comes from the Fermi surface.", "Wavevectors q are in the reciprocal axes of the conventional cell.", "The vibrations are calculated without spin–orbit coupling, which can shift them with such heavy atoms."], "caution": "Some of these results are doubtful; see the notes after them.", "values": {"conductivity_W_per_m_K": 5.7, "conductivity_by_axis_W_per_m_K": {"a": 5.3, "b": 5.3, "c": 6.4}, "isotopically_pure_conductivity_W_per_m_K": 5.7, "conductivity_in_100_nm_grains_W_per_m_K": 4.7, "lattice_thermal_diffusivity_mm2_per_s": 2.0, "isochoric_heat_capacity_MJ_per_m3_K": 2.78, "heat_carriers": {"median_free_path_nm": 12, "median_speed_km_per_s": 2.6, "median_lifetime_ps": 4.5, "percent_of_heat_capacity_that_carries_half_the_heat": 3.6}, "frequency_below_which_heat_is_carried_cm-1": {"50%": 69, "90%": 196}, "percent_of_heat_by_frequency_cm-1": {"0 to 50": 33, "50 to 100": 36, "100 to 150": 14, "150 to 200": 7, "200 to 250": 2, "250 to 300": 0, "300 to 350": 0, "350 to 400": 1, "400 to 450": 3, "over 450": 3}, "percent_of_heat_by_branch": {"1": 27, "2": 26, "3": 14, "4": 9, "5": 6, "6": 3, "7 to 18": 15}, "modes_that_carry_the_most_heat": [{"branch": 1, "at": "q = (1/11, 0, 0)", "equivalent_wavevectors": 4, "frequency_cm-1": 14, "speed_km_per_s": 2.3, "lifetime_ps": 130, "percent_of_heat": 2.3}, {"branch": 3, "at": "q = (0, 0, 1/17)", "equivalent_wavevectors": 2, "frequency_cm-1": 32, "speed_km_per_s": 5.4, "lifetime_ps": 40, "percent_of_heat": 1.9}, {"branch": 2, "at": "q = (1/11, 0, 1/17)", "equivalent_wavevectors": 8, "frequency_cm-1": 26, "speed_km_per_s": 3.3, "lifetime_ps": 22, "percent_of_heat": 1.3}, {"branch": 3, "at": "q = (1/11, 0, 0)", "equivalent_wavevectors": 4, "frequency_cm-1": 24, "speed_km_per_s": 4.0, "lifetime_ps": 24, "percent_of_heat": 1.3}, {"branch": 2, "at": "q = (2/11, 1/11, 1/17)", "equivalent_wavevectors": 16, "frequency_cm-1": 41, "speed_km_per_s": 3.3, "lifetime_ps": 14, "percent_of_heat": 1.2}, {"branch": 2, "at": "q = (1/11, 0, 0)", "equivalent_wavevectors": 4, "frequency_cm-1": 23, "speed_km_per_s": 3.8, "lifetime_ps": 25, "percent_of_heat": 1.2}, {"branch": 1, "at": "q = (1/11, 0, 1/17)", "equivalent_wavevectors": 8, "frequency_cm-1": 15, "speed_km_per_s": 1.9, "lifetime_ps": 54, "percent_of_heat": 1.1}, {"branch": 1, "at": "q = (2/11, 1/11, 0)", "equivalent_wavevectors": 8, "frequency_cm-1": 29, "speed_km_per_s": 4.2, "lifetime_ps": 14, "percent_of_heat": 1.1}], "heat_capacity_weighted_anharmonic_linewidth_percent_of_frequency": 4.8, "cubic_forces_at_classical_thermal_displacements_percent_of_harmonic": 23, "four_phonon_percent_of_heat_carrying_phonons_scattering": 18, "tunnelling_percent_of_conductivity": 6}, "structure": {"cell": {"a": 4.985, "c": 3.405}, "sites": [["Pb", "2a", 0, 0, 0], ["O", "4f", 0.3073, 0.3073, 0]], "relaxed_in": "r²SCAN", "starting_structure": "a measured one from the Crystallography Open Database"}, "ground_state": {"method": "r²SCAN", "program": "dft", "energy_above_hull_meV_per_atom": 0, "magnetic_order": "none"}, "notes_on_the_results": {"notes": ["The conductivity would be 28% higher without four-phonon scattering, and unchanged in the relaxation-time approximation.", "Our own correction for the longest sound waves, which phono3py's mesh samples poorly, gives 6% of the conductivity.", "At 600 K its phonons are strongly damped. Heat then also shifts their frequencies, which is left out, and can change the value by a third or more.", "A separate calculation of its harmonic spectrum, by frozen waves, found no imaginary mode at its own wavevectors.", "The remaining notes are on the crystal's structure and ground state.", "The ground state's bands, in r²SCAN, touch or overlap only slightly, and that functional can close a real gap."], "on_the_method": {"known_error": "In our test of r²SCAN near 300 K on 7 crystals with such strongly damped phonons, it was typically a factor of 1.4 from the measured value, and mostly too low. None of those was a metal or a magnet, or held hydrogen."}}, "run_times": {"this_property": ["Drawing of randomly displaced supercells: 1 s on 4 vCPUs (AMD EPYC).", "r²SCAN single point, 92 runs: from 11 s (18 atoms, 75 k-points) to 69 s (30 atoms, 48 k-points) on 16 vCPUs (Intel Xeon), summing to 40 min.", "r²SCAN single point, 20 runs (18 atoms): from 36 s (60 k-points) to 53 s (4×4×4 k-mesh) on 4 vCPUs (Intel Xeon), summing to 15 min.", "phono3py and FourPhonon, phonon Boltzmann transport with three-phonon scattering and randomly sampled four-phonon processes, after a fit of force constants to given forces (6 atoms, 2,057 three-phonon q-points): 3.6 min on 16 vCPUs (AMD EPYC).", "Together these used 13 vCPU-hours."]}}